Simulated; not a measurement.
{"formula": "Ba3RhZn", "space_group": "Pmmn", "property": "electric field gradients and quadrupole couplings", "method": {"name": "r²SCAN+rVV10", "program": "dft", "known_error": "In our tests on 74 crystals, 83 quadrupole couplings of various elements lay typically 10% from the measured ones, and within 25% four times in five, though small ones can be far off."}, "notes": ["The gradients are for atoms at rest. Vzz is the tensor's principal value of largest size. A coupling is the size of eQVzz/h, for the isotope's tabulated quadrupole moment Q (Stone, IAEA, INDC(NDS)-0833, 2021). A site's number counts its element's sites in the structure's order."], "caution": "Some of these results are doubtful; see the notes after them.", "structure": {"origin_choice": 2, "cell": {"a": 4.371, "b": 11.296, "c": 7.575}, "sites": [["Ba", "2a", 0.25, 0.25, 0.1714], ["Ba", "4e", 0.25, 0.0687, 0.7381], ["Rh", "2b", 0.25, 0.75, 0.1436], ["Zn", "2b", 0.25, 0.75, 0.4716]], "relaxed_in": "r²SCAN+rVV10", "starting_structure": "a calculated one from the Alexandria database"}, "values": {"sites": {"Ba1": {"Vzz_1e21_V_per_m2": 13.6, "asymmetry": 0.36, "isotope": "137Ba", "quadrupole_coupling_size_MHz": 77.8, "highest_NQR_line_MHz": 39.8}, "Ba2": {"Vzz_1e21_V_per_m2": -3.26, "asymmetry": 0.91, "isotope": "137Ba", "quadrupole_coupling_size_MHz": 18.6, "highest_NQR_line_MHz": 10.5}, "Rh": {"Vzz_1e21_V_per_m2": 4.25, "asymmetry": 0.5}, "Zn": {"Vzz_1e21_V_per_m2": -5.44, "asymmetry": 0.65, "Vzz_axis": "along c (towards a neighbouring Rh)", "isotope": "67Zn", "quadrupole_coupling_size_MHz": 16.1, "highest_NQR_line_MHz": 4.5}}}, "ground_state": {"method": "r²SCAN+rVV10", "program": "dft", "energy_above_hull_meV_per_atom": 78, "magnetic_order": "none"}, "notes_on_the_results": {"notes": ["At Ba1, Ba2 and Rh, a coarser mesh of k-points may change the gradient by up to a quarter, or by 0.04 × 10²¹ V/m² where it is small.", "Where the asymmetry is near 1, Vzz's sign and axis say little."]}, "run_times": {"this_property": ["r²SCAN+rVV10 single point with electric field gradients, 2 runs (10 atoms): 23 s (480 k-points) and 45 s (1,040 k-points) on 16 vCPUs (AMD EPYC)."]}}